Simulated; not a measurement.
{"formula": "MgGa2SiN4", "space_group": "I-42m", "property": "point defect", "of": {"defect": "Si vacancy"}, "method": {"name": "r²SCAN supercell at one k-point, searched from several starting structures in PBEsol, corrected for its size, and set against HSE06's band edges", "program": "VASP 6.6.1, with our DFT code for the band edges and the permittivity, and pydefect 0.10.1 for the correction", "known_error": "This sort of defect wasn't checked systematically, but donors' levels deeper than 0.1 eV were 0.4 eV from measured ones on average, and anion vacancies' 0.6 eV; formation energies were 0.5 eV off for Schottky and Frenkel pairs, nearly all in halides, and a like calculation of neutral oxygen vacancies was 0.8 eV off."}, "notes": ["Charges from +4 to −4 were calculated, in a supercell of 80 atoms whose images lie 9.6 Å apart. There, at one mean-value k-point, away from Γ, VASP relaxed 58 defect structures with PBEsol, and then, with r²SCAN, the best at each charge that the defect held. A relaxation stops, often at its first step in the second functional, once it is predicted to gain under 4 meV more in the first or 8 meV in the second, and that gain is counted. One that runs out of steps may have up to 50 meV left. The size correction (after Kumagai and Oba) uses a static permittivity of 8.8 to 9.5 by axis.", "The remaining notes are on the crystal's structure and ground state.", "The gap in r²SCAN is typically 20 to 30% too narrow, by our tests."], "caution": "Some of these results are doubtful; see the notes after them.", "structure": {"cell": {"a": 4.538, "c": 8.505}, "sites": [["Mg", "2a", 0, 0, 0], ["Ga", "4d", 0, 0.5, 0.25], ["Si", "2b", 0, 0, 0.5], ["N", "8i", 0.2211, 0.2211, 0.3793]], "relaxed_in": "r²SCAN", "starting_structure": "a calculated one from the Alexandria database"}, "values": {"stable_charges": null, "transition_levels": null, "formation_energy_with_fermi_level_at_valence_band_top_eV": null, "formation_energy_with_fermi_level_in_mid_gap_eV": null}, "ground_state": {"method": "r²SCAN", "program": "our DFT code", "energy_above_hull_meV_per_atom": 29, "magnetic_order": "none"}, "notes_on_the_results": {"notes": ["The band edges are HSE06's, by our DFT code, 4.2 eV apart. Aligned by the mean electrostatic potential, HSE06's valence-band top lies 0.64 eV below r²SCAN's, and its conduction-band bottom 0.23 eV above r²SCAN's, whose gap is 3.32 eV with the supercell's settings. Unless it is said below, a deep level stays put while those edges move, so its depth changes by that edge's shift.", "The defect's levels aren't settled, since at a charge of +1 a run didn't finish or didn't settle.", "The study goes on without counting those runs of the defect, so none of the numbers below is settled. As the Fermi level rises through the gap, the defect's charge goes from +4 to +3, then +2, then +1, then 0, then −1, then −2, then −3, then −4. (+4/+3) lies 0.57 eV above the valence-band top and 3.62 eV below the conduction-band bottom. (+3/+2) lies 0.98 eV above the valence-band top and 3.21 eV below the conduction-band bottom. (+2/+1) lies 1.24 eV above the valence-band top and 2.95 eV below the conduction-band bottom. (+1/0) lies 2.18 eV above the valence-band top and 2.01 eV below the conduction-band bottom. (0/−1) lies 2.68 eV above the valence-band top and 1.52 eV below the conduction-band bottom. (−1/−2) lies 3.06 eV above the valence-band top and 1.13 eV below the conduction-band bottom. (−2/−3) lies 3.55 eV above the valence-band top and 0.64 eV below the conduction-band bottom. (−3/−4) lies 3.92 eV above the valence-band top and 0.27 eV below the conduction-band bottom.", "At a charge of −4, its 4 nearest N (at first 1.75 Å away) move about 0.25 Å outwards. At a charge of −3, with one unpaired electron and 72% of the atoms' spin on three N, its 4 nearest N (at first 1.75 Å away) move about 0.25 Å outwards. At a charge of −2, with two unpaired electrons and 84% of the atoms' spin on four N, its 4 nearest N (at first 1.75 Å away) move about 0.2 Å outwards. At a charge of −1, with three unpaired electrons and 84% of the atoms' spin on four N, its 4 nearest N (at first 1.75 Å away) move about 0.25 Å outwards. At a charge of 0, one N atom nearby moves 1.9 Å, into the empty site, and then has 3 N at 1.50 to 1.53 Å.", "Formation energy, not settled: 7.70 eV with the Fermi level in mid-gap (2.81 eV at the valence-band top and 4.22 eV at the conduction-band bottom), under the conditions of growth that favour the defect most, with a chemical potential, counted from the element at 0 K, of −2.57 eV for Si, in equilibrium with N₂ gas at 1000 K and 1 bar, solid MgSiN₂ from the Materials Project and solid Mg₃N₂ from the Materials Project. Under the conditions that favour it least, it costs 1.32 eV more. These energies put the crystal 29 meV per atom above its competing phases of other formulas, which is within the functional's error, so it is taken as level with them, which narrows the chemical potentials' range or fixes them.", "At a charge of 0 the defect can capture a hole from the valence-band top, which frees 2.18 eV. Its luminescence isn't settled, since its levels aren't, so these numbers are only for information. The atoms then move, by 1.3 amu^½ Å in mass-weighted distance, and give 0.69 eV to phonons, so the emission peaks at 1.49 eV. Of that relaxation, 0.17 eV is the correction for the cell's size, mostly for the ions' polarisation beyond it. The motion and its forces are only those within the cell. By the forces that set off that motion, the phonons' mean energy is 64 meV, and so the Huang–Rhys factor is 11. That makes the band 0.50 eV wide at half its height in the cold, and 0.54 eV at 300 K. The two states' parabolas cross 0.80 eV up, which is the classical barrier to capture without light. Any error in HSE06's gap passes into these energies.", "At a charge of +1 at least one starting structure didn't settle, or rearranged the whole cell, and is left out. At a charge of −2 or above, the vacancy's holes can bond the anions around it in many ways. So further starting structures brought those anions together, or moved one towards the empty site. The most promising new structures, if any, were also relaxed in r²SCAN, and count where it finds them clearly lower. A still lower one isn't ruled out. That near the conduction-band bottom, and at so high a charge, (−3/−4) may not lie in the gap at all, given the error of the correction for the cell's size.", "Each charge's spin was chosen at a k-point that splits degenerate levels, and in PBEsol unless another came close there, so a higher one may be the true one. At a charge of 0 it has in effect become N on Si's site beside a vacancy of N. No barrier to that change was calculated, so a plain vacancy may persist, with other levels. Only the nearest neighbours are listed, so longer bonds may be left out."]}, "run_times": {"this_property": ["Our DFT code, r²SCAN single point (8 atoms, 5×5×5 k-mesh): 7 s on 4 vCPUs (AMD EPYC).", "Our DFT code, HSE06 single point with band energies (8 atoms, 75 k-points, bands at 3 k-points): 24 s on 16 vCPUs (AMD EPYC).", "Our DFT code, r²SCAN single point with band energies (8 atoms, 245 k-points, bands at 4 k-points): 8 s on 4 vCPUs (AMD EPYC).", "Our DFT code, r²SCAN DFPT Γ-point phonons, permittivity and Born charges with their ground state (8 atoms, 5×5×5 k-mesh, further k-points of its own for the field's response): 4 s on one H100 GPU.", "pydefect, finite-size charge corrections, 65 runs: 2 to 4 s each on 4 vCPUs, summing to 2.5 min.", "Its runs, timed or not, include those on the perfect crystal, and any on an element, but not those behind its hull of competing phases."]}}